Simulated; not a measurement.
{"material": "amorphous Hf₉₀Sr₁₀ oxynitride with 17% N", "family": "amorphous high-κ oxides", "design": {"base": "Hf", "second": "Sr", "second_percent": 10, "third": null, "third_percent": 0, "fourth": null, "fourth_percent": 0, "nitrogen": 17}, "nominal_atomic_percent": {"Hf": 32.71, "N": 10.82, "O": 52.83, "Sr": 3.63}, "method": "One cell of this glass, which learned potentials quenched from the melt and DFT then relaxed. One cell's values scatter about the glass's. Springs kept the hot anions from pairing. So fast a quench leaves more disorder than a real glass has, and the composition may really crystallise or unmix. VASP then calculated the cells in r²SCAN+rVV10 at one k-point, without spin. A cell counts as relaxed if no force is over 0.15 eV/Å. A learned potential proposes how the ions follow a strain or a field, and directions in which it slides are pinned. That can leave one cell's modulus a fifth too high. The moduli are Voigt's averages, an upper bound. Neighbours are counted within 1.32 times the cation's usual distance to its three nearest anions, and their means are over the cations. The mean bond length averages each kind of bond's median. The formation energy is from the elements' crystals and molecules, whose runs had their own cutoff and k-meshes, with no correction. The electrons' responses are plain r²SCAN's. The spectrum is of independent electrons on a finer mesh, with the empty bands raised by HSE06's shift. Tauc's line is fitted where α is 30,000 to 200,000 per cm, and no gap is given where it ends well below the cells' lowest transitions. The index is at 633 nm, from ε∞ in a finite field, with that spectrum's dispersion.", "check_against_measurements": {"summary": "Against measurements on dense films and bulk glasses of oxides and oxynitrides, this method's mean error, and its root-mean-square error in a change, were: density 1% low and 5% (45 cases); Young's modulus 18% low and 21% (29 cases); index 1% high and 3% (34 cases); dielectric constant κ 3% low and 37% (76 cases); Tauc gap 13% low and 23% (31 cases, and 1 with no value). Over amorphous materials of all sorts, they were 1% high and 2% for 50 bond lengths, and 1% high and 13% for 53 coordination numbers. No formation energy or thermal conductivity was compared.", "properties": {"density": {"bar": "met", "least_change_taken_as_resolved": "12%"}, "Young's modulus": {"bar": "missed, with an error in a change of 21% (23% among films), against a bar of 11% and 64% for predicting no change", "least_change_taken_as_resolved": "26%"}, "refractive index": {"bar": "missed, with an error in a change of 4.1% among films, against a bar of 3.5% and 19% for predicting no change", "least_change_taken_as_resolved": "7%"}, "dielectric constant κ": {"bar": "missed, with an error in a change of 37% (45% among films), against a bar of 15% and 90% for predicting no change", "least_change_taken_as_resolved": "57%"}, "Tauc gap": {"bar": "missed, with an error in a change of 23%, against a bar of 9% and 39% for predicting no change", "least_change_taken_as_resolved": "26%"}, "mean bond length": {"bar": "missed, with an error in a change of 2.7% among films, against a bar of 2% and 22% for predicting no change", "least_change_taken_as_resolved": "4%"}, "mean coordination number": {"bar": "missed, with an error in a change of 13% (15% among films), against a bar of 10% and 69% for predicting no change", "least_change_taken_as_resolved": "17%"}}}, "atoms_in_the_cell": {"Hf": 34, "N": 12, "O": 54, "Sr": 4}, "density_g_per_cm3": 9.083, "youngs_modulus_gpa": 130.209, "mean_coordination": 6.263, "mean_bond_length_angstrom": 2.182, "formation_energy_ev_per_atom": -3.29, "bulk_modulus_gpa": 113.067, "shear_modulus_gpa": 49.772, "failures": [], "structure_from_the_learned_potential": {"cubic_cell_side_angstrom": 11.111, "positions_angstrom": {"Hf": [[5.228, 7.647, 5.27], [4.661, 7.165, 8.79], [9.212, 7.526, 8.896], [9.04, 0.42, 3.375], [6.832, 8.977, 10.344], [3.59, 10.524, 10.375], [9.056, 0.468, 0.083], [4.088, 4.829, 3.055], [9.669, 4.203, 9.591], [4.011, 4.504, 6.401], [1.019, 0.462, 1.274], [10.43, 1.289, 8.607], [9.893, 3.232, 1.876], [2.865, 10.582, 4.321], [3.918, 1.933, 2.092], [8.206, 8.519, 3.072], [1.295, 2.485, 4.298], [9.742, 6.289, 1.226], [0.942, 5.569, 3.749], [7.36, 5.447, 3.882], [2.343, 7.732, 5.647], [9.777, 6.218, 6.111], [2.643, 8.273, 1.527], [1.672, 0.198, 7.133], [1.067, 6.446, 9.542], [10.946, 9.039, 0.054], [5.892, 10.596, 1.837], [0.96, 3.795, 7.376], [6.92, 4.455, 7.558], [9.276, 3.103, 5.424], [4.656, 10.015, 7.269], [6.579, 1.155, 9.099], [0.141, 8.81, 3.612], [5.78, 7.124, 1.51]], "N": [[5.406, 5.751, 7.567], [10.233, 10.79, 1.707], [7.343, 10.5, 3.24], [4.452, 9.261, 0.881], [8.121, 4.754, 5.856], [3.691, 8.585, 4.374], [10.087, 8.156, 2.008], [10.696, 5.058, 2.414], [1.308, 1.886, 8.212], [9.92, 3.083, 7.561], [3.629, 0.107, 6.066], [3.788, 7.989, 7.051]], "O": [[2.125, 4.056, 3.159], [9.585, 9.7, 4.331], [2.144, 1.217, 2.952], [10.928, 0.013, 10.394], [2.785, 4.557, 7.99], [8.493, 1.669, 1.672], [5.967, 7.057, 10.597], [0.413, 2.343, 1.171], [7.922, 6.514, 1.999], [1.203, 0.773, 5.212], [10.426, 2.226, 3.743], [1.803, 9.775, 0.16], [1.316, 9.41, 5.337], [5.953, 5.163, 2.248], [9.605, 2.286, 10.339], [8.513, 0.391, 8.991], [0.61, 4.356, 9.628], [2.878, 1.017, 0.433], [10.802, 10.911, 7.374], [1.097, 7.331, 0.394], [3.849, 6.622, 1.888], [2.802, 10.295, 8.532], [5.069, 9.316, 9.277], [6.25, 0.29, 7.397], [3.998, 3.71, 1.192], [8.637, 6.97, 4.481], [7.064, 8.789, 1.29], [10.117, 6.224, 10.323], [5.66, 1.414, 1.345], [8.982, 8.94, 10.504], [9.435, 7.901, 6.985], [5.387, 5.479, 4.739], [4.685, 0.999, 9.676], [8.899, 4.384, 0.441], [7.398, 8.295, 8.597], [2.876, 5.797, 5.013], [4.482, 0.105, 3.199], [0.182, 5.902, 7.619], [6.294, 7.646, 3.511], [6.984, 3.135, 9.187], [6.99, 10.988, 10.922], [2.324, 3.246, 5.868], [11.099, 4.294, 5.3], [4.516, 2.977, 3.755], [1.632, 9.831, 2.627], [5.516, 3.216, 6.665], [0.091, 8.235, 9.245], [3.02, 6.715, 9.717], [8.351, 3.781, 3.405], [0.18, 7.062, 5.021], [8.403, 1.311, 5.22], [1.585, 7.333, 3.062], [6.138, 9.154, 6.069], [8.49, 5.564, 8.515]], "Sr": [[5.811, 1.305, 5.105], [8.431, 10.15, 6.692], [6.626, 3.489, 0.676], [2.792, 3.032, 10.075]]}}, "structure_relaxed_by_dft": {"cubic_cell_side_angstrom": 11.085, "positions_angstrom": {"Hf": [[5.215, 7.628, 5.265], [4.648, 7.126, 8.793], [9.182, 7.562, 8.867], [9.028, 0.428, 3.369], [6.798, 8.968, 10.328], [3.567, 10.471, 10.348], [9.024, 0.455, 0.068], [4.072, 4.828, 3.067], [9.608, 4.197, 9.537], [4.016, 4.452, 6.378], [1.033, 0.45, 1.279], [10.419, 1.289, 8.603], [9.894, 3.195, 1.807], [2.856, 10.538, 4.305], [3.905, 1.929, 2.095], [8.19, 8.503, 3.062], [1.288, 2.47, 4.277], [9.734, 6.269, 1.217], [0.928, 5.533, 3.752], [7.353, 5.44, 3.866], [2.33, 7.687, 5.653], [9.733, 6.204, 6.139], [2.623, 8.222, 1.538], [1.668, 0.191, 7.108], [1.046, 6.442, 9.511], [10.904, 9.031, 0.074], [5.882, 10.584, 1.83], [0.968, 3.799, 7.353], [6.919, 4.439, 7.531], [9.244, 3.109, 5.361], [4.663, 10.005, 7.267], [6.565, 1.184, 9.075], [0.137, 8.743, 3.655], [5.755, 7.124, 1.514]], "N": [[5.392, 5.707, 7.564], [10.215, 10.769, 1.672], [7.324, 10.484, 3.235], [4.449, 9.204, 0.891], [8.091, 4.753, 5.81], [3.657, 8.534, 4.338], [10.062, 8.155, 2.009], [10.665, 5.017, 2.409], [1.303, 1.887, 8.204], [9.878, 3.122, 7.569], [3.621, 0.115, 6.055], [3.819, 7.952, 7.02]], "O": [[2.116, 4.027, 3.141], [9.557, 9.693, 4.304], [2.147, 1.188, 2.954], [10.917, 0.018, 10.358], [2.785, 4.547, 7.98], [8.465, 1.653, 1.659], [5.968, 7.03, 10.569], [0.49, 2.359, 1.158], [7.914, 6.517, 1.99], [1.191, 0.756, 5.19], [10.398, 2.207, 3.699], [1.802, 9.735, 0.165], [1.315, 9.376, 5.358], [5.938, 5.163, 2.258], [9.611, 2.29, 10.358], [8.487, 0.42, 8.976], [0.573, 4.368, 9.602], [2.896, 0.995, 0.437], [10.765, 10.895, 7.354], [1.048, 7.293, 0.409], [3.826, 6.587, 1.889], [2.788, 10.249, 8.498], [5.032, 9.264, 9.26], [6.245, 0.297, 7.382], [3.988, 3.708, 1.198], [8.641, 6.961, 4.477], [7.052, 8.785, 1.29], [10.05, 6.228, 10.267], [5.66, 1.437, 1.366], [8.944, 8.991, 10.478], [9.431, 7.924, 6.962], [5.371, 5.465, 4.748], [4.676, 0.967, 9.63], [8.883, 4.394, 0.439], [7.357, 8.304, 8.564], [2.87, 5.752, 5.001], [4.473, 0.097, 3.191], [0.253, 5.921, 7.568], [6.286, 7.618, 3.507], [7.041, 3.17, 9.201], [6.939, 10.982, 10.883], [2.324, 3.221, 5.856], [11.077, 4.245, 5.285], [4.492, 2.973, 3.776], [1.599, 9.786, 2.638], [5.543, 3.18, 6.664], [0.079, 8.231, 9.229], [3.004, 6.71, 9.733], [8.334, 3.76, 3.382], [0.184, 7.023, 5.035], [8.388, 1.309, 5.21], [1.569, 7.289, 3.066], [6.124, 9.162, 6.03], [8.524, 5.607, 8.372]], "Sr": [[5.811, 1.272, 5.077], [8.408, 10.149, 6.662], [6.62, 3.497, 0.701], [2.711, 3.056, 10.11]]}}, "run_times": ["melt and quench on the learned potential PET-MAD-S 1.6 (with VASP's single points, to correct its pressure), 6 runs (94 to 105 atoms): 4,491 to 6,882 s each on 4 vCPUs (AMD EPYC, Intel Xeon).", "r²SCAN+rVV10 relaxation in VASP, 6 runs (94 to 105 atoms): 573 to 1,753 s each on 16 vCPUs (AMD EPYC).", "r²SCAN response to a field in VASP, 4 runs (94 to 105 atoms): 1,580 to 2,645 s each on 16 vCPUs (AMD EPYC).", "r²SCAN+rVV10 force constants in VASP, 4 runs (94 to 105 atoms): 558 to 1,086 s each on 16 vCPUs (AMD EPYC).", "r²SCAN+rVV10 elastic constants in VASP, 6 runs (94 to 105 atoms): 1,043 to 2,188 s each on 16 vCPUs (AMD EPYC, Intel Xeon).", "HSE06 levels in VASP, 4 runs (94 to 105 atoms): 265 to 453 s each on 16 vCPUs (AMD EPYC).", "r²SCAN optical spectrum in VASP, 4 runs (94 to 105 atoms): 902 to 973 s each on 16 vCPUs (AMD EPYC)."]}